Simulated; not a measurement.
{"material": "LaPt₅ on Si(110)", "family": "metallic compounds on silicon and germanium", "design": {"semiconductor": "Si", "face": "(110)", "contact": "LaPt5"}, "name": "LaPt₅ on Si(110)", "semiconductor": "Si", "semiconductor_face": "(110)", "contact": "LaPt5", "contact_structure": "relaxed from COD 1523073", "contact_space_group": "P6/mmm", "spin": "none, so any magnetic order is left out", "terminating_element": null, "segregated_element": null, "method": "Periodic cells of alternating semiconductor and contact, each with two interfaces and its own orientation of the contact, which takes the strain. The learned potential PET-MAD chose each cell's endings and arrangement. Our DFT code then relaxed all but the semiconductor's middle in r²SCAN (PAW, 480 eV). A barrier joins r²SCAN's Fermi level to the bulk's HSE06 band edges through the electrostatic potential in that middle, with spin–orbit coupling in the valence edge. It and the interface energy are means of the cell's two interfaces. The interface energy is against the bulk semiconductor and the strained contact, whose strain energy is the learned potential's, at the chemical potentials given, which are in the middle of any range that is left free, and against the pure element for any added atoms. That with no reservoir has each cell at the potentials that favour it least, of those that the two crystals allow. A relaxation has settled once its forces are under 0.12 eV/Å and the next step promises under 0.03 eV, or once they are under 0.35 eV/Å and two steps have gained under 0.03 eV.", "check_against_measurements": {"summary": "This method failed its comparison with measurements on such contacts. Against published barriers of 12 compound contacts on Si and Ge, half of them sputtered nitrides and most with one reading, it was 0.30 eV off (root mean square). The difference between two contacts was 0.36 eV off, which is worse than the 0.26 eV of predicting none, and had the right sign in only 7 of 18 pairs that differ by 0.2 eV or more. Three of the nitrides, including the worst miss, had an amorphous layer at the interface, which the calculation lacks, but it fails without them too. SiGe and interface energies are unchecked. So these values are this method's, and aren't known to be a real contact's.", "properties": {}}, "notes": ["every interface is clean and at 0 K; the search lets the outer 3 to 4 Å of each crystal mix, which for a reactive metal can take up most or all of the contact, as that may be only 11 Å thick", "the search is short and can miss the lowest arrangement, and the barriers have no image lowering or band bending", "the k-mesh is shifted to leave out the zone's centre, so states at a band's very edge aren't sampled; a negative barrier means that the Fermi level lies in the band, and its size is rough", "VASP supplied the band edges' small steps from the k-mesh to the true extrema, and the spin–orbit shift"], "caution": "Some of these results are doubtful; see the notes after them.", "electron_barrier_eV": 0.72, "hole_barrier_eV": 0.4, "hse06_band_gap_eV": 1.12, "interface_energy_J_per_m2": -0.91, "interface_energy_with_no_reservoir_J_per_m2": -0.84, "values_are": "means over the cells", "cells_without_a_result": 0, "barrier_standard_error_eV": 0.14, "barrier_standard_error_is": "from the 0.14 eV by which such a contact's cells usually scatter", "chemical_potentials_against_the_elements_eV": {"Si": 0.0, "La": -2.51, "Pt": -0.5}, "cells": [{"contact_face": "(20-21)", "contact_strains_percent": [0.2, -3.5], "area_angstrom2": 104.6, "formula": "La14Pt68Si131", "electron_barrier_eV": 0.72, "hole_barrier_eV": 0.4, "interface_energy_J_per_m2": -0.91, "k_mesh": [6, 2, 1], "largest_force_eV_per_angstrom": 0.12, "relaxation_settled": true, "thickest_mixed_layer_angstrom": 5.5, "contact_atoms": 82, "contact_atoms_over_3.6_angstrom_from_the_semiconductors": 27, "structure_from_the_learned_potential": {"lattice_angstrom": [[0.0, 5.44, 0.0], [-19.232, 0.0, 0.0], [-0.966, -0.051, 39.049]], "species": ["Pt", "Pt", "Pt", "Pt", "Pt", "Pt", "Pt", "Pt", "La", "La", "Si", "Si", "Si", "Pt", "Si", "Si", "Pt", "Pt", "Pt", "Si", "Si", "Pt", "Pt", "La", "Pt", "Pt", "Pt", "Pt", "Pt", "Si", "Si", "Si", "Si", "Si", "Si", "Si", "Si", "Si", "Si", "Si", "Si", "Si", "Pt", "Si", "Si", "Si", "Si", "Si", "Si", "Si", "Si", "Si", "Si", "Si", "Si", "Si", "Si", "Si", "Si", "Si", "Si", "Si", "Si", "Si", "Si", "Si", "Si", "Si", "Si", "Si", "Si", "Si", "Si", "Si", "Si", "Si", "Si", "Si", "Si", "Si", "Si", "Si", "Si", "Si", "Si", "Si", "Si", "Si", "Si", "Si", "Si", "Si", "Si", "Si", "Si", "Si", "Si", "Si", "Si", "Si", "Si", "Si", "Si", "Si", "Si", "Si", "Si", "Si", "Si", "Si", "Si", "Si", "Si", "Si", "Si", "Si", "Si", "Si", "Si", "Si", "Si", "Si", "Si", "Si", "Si", "Si", "Si", "Si", "Si", "Si", "Si", "Si", "Si", "Si", "Si", "Si", "Si", "Si", "Si", "Si", "Si", "Pt", "Si", "Si", "Pt", "Si", "Pt", "Si", "Pt", "Si", "Pt", "Si", "Pt", "La", "Si", "Pt", "Si", "Si", "Pt", "Pt", "Si", "Pt", "Pt", "Si", "Pt", "La", "La", "Pt", "Pt", "Si", "Pt", "Pt", "Pt", "Si", "Pt", "La", "La", "Pt", "Pt", "Pt", "Pt", "Pt", "Pt", "Pt", "Pt", "Pt", "Pt", "La", "La", "Pt", "Pt", "Pt", "Pt", "Pt", "Pt", "Pt", "Pt", "Pt", "Pt", "La", "La", "Pt", "Pt", "Pt", "Pt", "Pt", "Pt", "Pt", "Pt", "Pt", "Pt", "La", "La"], "cartesian_positions_angstrom": [[-10.129, 4.111, -15.893], [-0.699, 1.377, -15.78], [-17.194, 1.442, -15.447], [-2.981, 2.904, -15.421], [-12.508, 5.482, -15.454], [-7.397, 3.844, -15.405], [-12.537, 2.736, -15.36], [-3.212, 0.125, -15.198], [-18.932, 4.099, -14.588], [-9.66, 1.378, -14.637], [-5.074, 4.147, -14.691], [-1.873, 1.491, -13.743], [-13.442, 4.199, -13.669], [-15.559, 5.401, -13.578], [-13.504, 1.342, -13.654], [-6.824, 2.381, -13.596], [-15.494, 2.693, -13.54], [-10.958, 4.09, -13.339], [-4.525, 2.056, -13.362], [-8.598, 4.18, -13.242], [-17.521, 1.249, -13.188], [-6.647, 0.095, -13.175], [-0.277, 0.674, -12.084], [-3.616, 4.998, -11.875], [-8.332, 2.347, -11.663], [-12.981, 2.884, -11.649], [-12.664, 0.174, -11.597], [-17.519, 2.87, -11.506], [-2.359, 2.483, -11.563], [-15.348, 4.018, -11.491], [-0.427, 3.849, -11.251], [-10.533, 3.269, -11.174], [-6.681, 4.102, -11.209], [-4.939, 2.362, -11.004], [-13.623, 1.478, -9.84], [-11.072, 5.146, -9.818], [-9.23, 1.264, -9.676], [-17.556, 1.412, -9.665], [-15.559, 0.08, -9.662], [-0.352, 0.108, -9.514], [-7.124, 0.054, -9.377], [-2.385, 1.444, -9.4], [-4.797, 0.782, -9.198], [-4.008, 4.336, -7.789], [-13.416, 2.698, -7.795], [-9.527, 2.636, -7.734], [-15.384, 4.087, -7.768], [-17.36, 2.761, -7.721], [-11.452, 4.031, -7.758], [-0.06, 4.124, -7.659], [-5.614, 2.576, -7.737], [-7.563, 3.939, -7.668], [-2.074, 2.928, -7.648], [-13.449, 1.36, -5.817], [-9.577, 1.317, -5.781], [-5.757, 1.358, -5.739], [-1.983, 1.432, -5.789], [-17.313, 1.379, -5.79], [-11.521, -0.03, -5.815], [-7.645, -0.057, -5.782], [-3.866, 0.012, -5.734], [-0.038, 0.062, -5.757], [-15.385, -0.008, -5.804], [-11.539, 4.08, -3.846], [-7.693, 4.08, -3.846], [-3.846, 4.08, -3.846], [0.0, 4.08, -3.846], [-15.386, 4.08, -3.846], [-9.616, 2.72, -3.846], [-5.77, 2.72, -3.846], [-1.923, 2.72, -3.846], [-17.309, 2.72, -3.846], [-13.462, 2.72, -3.846], [-9.616, 1.36, -1.923], [-5.77, 1.36, -1.923], [-1.923, 1.36, -1.923], [-17.309, 1.36, -1.923], [-13.462, 1.36, -1.923], [-7.693, 0.0, -1.923], [-3.846, 0.0, -1.923], [-19.232, 0.0, -1.923], [-15.386, 0.0, -1.923], [-11.539, 0.0, -1.923], [-7.693, 4.08, 0.0], [-3.846, 4.08, 0.0], [0.0, 4.08, 0.0], [-15.386, 4.08, 0.0], [-11.539, 4.08, 0.0], [-5.77, 2.72, 0.0], [-1.923, 2.72, 0.0], [-17.309, 2.72, 0.0], [-13.462, 2.72, 0.0], [-9.616, 2.72, 0.0], [-5.77, 1.36, 1.923], [-1.923, 1.36, 1.923], [-17.309, 1.36, 1.923], [-13.462, 1.36, 1.923], [-9.616, 1.36, 1.923], [-3.846, 0.0, 1.923], [-19.232, 0.0, 1.923], [-15.386, 0.0, 1.923], [-11.539, 0.0, 1.923], [-7.693, 0.0, 1.923], [-3.846, 4.08, 3.846], [0.0, 4.08, 3.846], [-15.386, 4.08, 3.846], [-11.539, 4.08, 3.846], [-7.693, 4.08, 3.846], [-1.923, 2.72, 3.846], [-17.309, 2.72, 3.846], [-13.462, 2.72, 3.846], [-9.616, 2.72, 3.846], [-5.77, 2.72, 3.846], [-1.95, 1.315, 5.735], [-17.325, 1.328, 5.725], [-13.454, 1.337, 5.741], [-9.574, 1.383, 5.764], [-5.787, 1.387, 5.827], [-0.006, -0.016, 5.75], [-15.397, 0.001, 5.732], [-11.51, 0.029, 5.756], [-7.682, -0.012, 5.822], [-3.885, -0.021, 5.884], [-1.963, 2.738, 7.575], [-15.415, 3.992, 7.562], [-9.561, 2.794, 7.646], [-13.44, 2.76, 7.599], [-19.231, 4.014, 7.629], [-11.51, 4.075, 7.643], [-5.839, 2.739, 7.78], [-17.33, 2.626, 7.66], [-3.879, 4.041, 7.896], [-7.672, 4.252, 7.904], [-13.496, 1.336, 9.428], [-1.748, 1.496, 9.512], [-15.312, 5.284, 9.484], [-9.652, 1.388, 9.507], [-0.056, 5.339, 9.548], [-17.301, 1.215, 9.557], [-11.547, 5.362, 9.606], [-5.804, 1.784, 9.981], [-7.588, 0.186, 9.958], [-3.773, 4.097, 10.414], [-6.206, 4.02, 10.955], [-3.628, 1.745, 11.057], [-10.725, 2.674, 11.212], [-15.708, 1.768, 11.177], [-14.402, 3.916, 11.208], [-1.618, 4.928, 11.346], [-1.14, 2.643, 11.41], [-8.351, 2.555, 11.412], [-12.784, 1.459, 11.683], [-12.07, 4.509, 11.743], [-17.524, 4.219, 11.943], [-7.846, 0.446, 12.452], [-4.112, 4.897, 12.742], [-9.548, 4.176, 12.904], [-2.335, 1.124, 13.081], [-19.197, 1.442, 13.134], [-14.457, 5.398, 13.178], [-4.524, 2.56, 13.265], [-6.675, 3.904, 13.28], [-14.18, 2.65, 13.315], [-16.446, 1.395, 13.398], [-6.343, 1.258, 14.14], [-11.234, 1.211, 14.273], [-1.378, 3.946, 14.545], [-17.615, 0.016, 14.933], [-17.536, 2.764, 14.942], [-15.504, 4.116, 14.921], [-3.321, 1.53, 15.127], [-10.261, 3.844, 15.136], [-13.014, 4.088, 15.227], [-7.899, 2.668, 15.337], [-7.875, 4.996, 15.55], [-5.027, 4.187, 16.259], [-14.685, 1.401, 16.456], [-9.449, 1.424, 16.706], [-19.023, 4.121, 16.957], [-11.724, 2.704, 17.196], [-2.077, 0.06, 17.196], [-16.413, 4.131, 17.124], [-6.846, 1.513, 17.156], [-11.65, -0.015, 17.139], [-2.064, 2.744, 17.263], [-13.864, 4.132, 17.779], [-4.296, 1.411, 17.637], [-18.508, 1.39, 18.258], [-8.885, 4.115, 18.357], [-13.239, 1.348, 19.029], [-3.634, 4.166, 19.014], [-15.488, 2.748, 19.368], [-5.872, 0.057, 19.339], [-1.076, 4.132, 19.398], [-10.65, 1.351, 19.269], [-15.521, 0.034, 19.385], [-5.852, 2.786, 19.354], [-17.726, 4.086, 19.706], [-8.086, 1.396, 19.639], [-2.945, 1.449, 20.445], [-12.537, 4.079, 20.449], [-17.075, 1.424, 21.078], [-7.396, 4.106, 21.104], [-19.301, 2.754, 21.526], [-9.606, 0.016, 21.438], [-4.837, 4.218, 21.484], [-14.5, 1.393, 21.511], [-19.25, 0.023, 21.519], [-9.62, 2.718, 21.398], [-2.289, 4.179, 21.958], [-11.902, 1.36, 21.748], [-6.655, 1.37, 22.387], [-16.254, 4.112, 22.416]]}, "structure_relaxed_in_r2scan": {"lattice_angstrom": [[0.0, 5.44, 0.0], [-19.232, 0.0, 0.0], [-0.926, 0.017, 39.035]], "species": ["Pt", "Pt", "Pt", "Pt", "Pt", "Pt", "Pt", "Pt", "La", "La", "Si", "Si", "Si", "Pt", "Si", "Si", "Pt", "Pt", "Pt", "Si", "Si", "Pt", "Pt", "La", "Pt", "Pt", "Pt", "Pt", "Pt", "Si", "Si", "Si", "Si", "Si", "Si", "Si", "Si", "Si", "Si", "Si", "Si", "Si", "Pt", "Si", "Si", "Si", "Si", "Si", "Si", "Si", "Si", "Si", "Si", "Si", "Si", "Si", "Si", "Si", "Si", "Si", "Si", "Si", "Si", "Si", "Si", "Si", "Si", "Si", "Si", "Si", "Si", "Si", "Si", "Si", "Si", "Si", "Si", "Si", "Si", "Si", "Si", "Si", "Si", "Si", "Si", "Si", "Si", "Si", "Si", "Si", "Si", "Si", "Si", "Si", "Si", "Si", "Si", "Si", "Si", "Si", "Si", "Si", "Si", "Si", "Si", "Si", "Si", "Si", "Si", "Si", "Si", "Si", "Si", "Si", "Si", "Si", "Si", "Si", "Si", "Si", "Si", "Si", "Si", "Si", "Si", "Si", "Si", "Si", "Si", "Si", "Si", "Si", "Si", "Si", "Si", "Si", "Si", "Si", "Si", "Si", "Si", "Pt", "Si", "Si", "Pt", "Si", "Pt", "Si", "Pt", "Si", "Pt", "Si", "Pt", "La", "Si", "Pt", "Si", "Si", "Pt", "Pt", "Si", "Pt", "Pt", "Si", "Pt", "La", "La", "Pt", "Pt", "Si", "Pt", "Pt", "Pt", "Si", "Pt", "La", "La", "Pt", "Pt", "Pt", "Pt", "Pt", "Pt", "Pt", "Pt", "Pt", "Pt", "La", "La", "Pt", "Pt", "Pt", "Pt", "Pt", "Pt", "Pt", "Pt", "Pt", "Pt", "La", "La", "Pt", "Pt", "Pt", "Pt", "Pt", "Pt", "Pt", "Pt", "Pt", "Pt", "La", "La"], "cartesian_positions_angstrom": [[-10.148, 4.069, -15.881], [-0.726, 1.343, -15.773], [-17.21, 1.422, -15.41], [-3.041, 2.85, -15.477], [-12.512, 5.465, -15.438], [-7.413, 3.83, -15.423], [-12.549, 2.715, -15.365], [-3.274, 0.067, -15.186], [-19.026, 4.059, -14.582], [-9.697, 1.349, -14.651], [-5.084, 4.077, -14.655], [-1.963, 1.461, -13.763], [-13.43, 4.159, -13.677], [-15.557, 5.366, -13.486], [-13.482, 1.294, -13.603], [-6.844, 2.322, -13.625], [-15.455, 2.654, -13.546], [-10.955, 4.068, -13.295], [-4.527, 2.048, -13.301], [-8.588, 4.171, -13.26], [-17.509, 1.222, -13.142], [-6.627, 0.062, -13.189], [-0.317, 0.588, -12.165], [-3.649, 5.025, -11.793], [-8.305, 2.394, -11.638], [-12.993, 2.86, -11.626], [-12.708, 0.122, -11.512], [-17.449, 2.917, -11.517], [-2.294, 2.51, -11.586], [-15.258, 4.009, -11.463], [-0.379, 3.834, -11.248], [-10.548, 3.261, -11.142], [-6.652, 4.126, -11.177], [-4.885, 2.408, -10.947], [-13.646, 1.475, -9.8], [-11.036, 5.134, -9.797], [-9.218, 1.275, -9.656], [-17.561, 1.473, -9.657], [-15.583, 0.105, -9.648], [-0.346, 0.177, -9.538], [-7.104, 0.065, -9.31], [-2.371, 1.489, -9.408], [-4.773, 0.804, -9.156], [-4.018, 4.314, -7.785], [-13.414, 2.711, -7.783], [-9.548, 2.632, -7.719], [-15.387, 4.104, -7.757], [-17.354, 2.782, -7.702], [-11.453, 4.043, -7.742], [-0.056, 4.15, -7.685], [-5.632, 2.584, -7.702], [-7.587, 3.919, -7.653], [-2.065, 2.941, -7.633], [-13.449, 1.367, -5.811], [-9.581, 1.311, -5.773], [-5.766, 1.335, -5.727], [-1.978, 1.431, -5.79], [-17.315, 1.38, -5.789], [-11.524, -0.024, -5.803], [-7.654, -0.061, -5.772], [-3.862, 0.012, -5.733], [-0.037, 0.066, -5.763], [-15.382, 0.002, -5.796], [-11.539, 4.08, -3.846], [-7.693, 4.08, -3.846], [-3.846, 4.08, -3.846], [0.0, 4.08, -3.846], [-15.386, 4.08, -3.846], [-9.616, 2.72, -3.846], [-5.77, 2.72, -3.846], [-1.923, 2.72, -3.846], [-17.309, 2.72, -3.846], [-13.462, 2.72, -3.846], [-9.616, 1.36, -1.923], [-5.77, 1.36, -1.923], [-1.923, 1.36, -1.923], [-17.309, 1.36, -1.923], [-13.462, 1.36, -1.923], [-7.693, 0.0, -1.923], [-3.846, 0.0, -1.923], [-19.232, 0.0, -1.923], [-15.386, 0.0, -1.923], [-11.539, 0.0, -1.923], [-7.693, 4.08, 0.0], [-3.846, 4.08, 0.0], [0.0, 4.08, 0.0], [-15.386, 4.08, 0.0], [-11.539, 4.08, 0.0], [-5.77, 2.72, 0.0], [-1.923, 2.72, 0.0], [-17.309, 2.72, 0.0], [-13.462, 2.72, 0.0], [-9.616, 2.72, 0.0], [-5.77, 1.36, 1.923], [-1.923, 1.36, 1.923], [-17.309, 1.36, 1.923], [-13.462, 1.36, 1.923], [-9.616, 1.36, 1.923], [-3.846, 0.0, 1.923], [-19.232, 0.0, 1.923], [-15.386, 0.0, 1.923], [-11.539, 0.0, 1.923], [-7.693, 0.0, 1.923], [-3.846, 4.08, 3.846], [0.0, 4.08, 3.846], [-15.386, 4.08, 3.846], [-11.539, 4.08, 3.846], [-7.693, 4.08, 3.846], [-1.923, 2.72, 3.846], [-17.309, 2.72, 3.846], [-13.462, 2.72, 3.846], [-9.616, 2.72, 3.846], [-5.77, 2.72, 3.846], [-1.953, 1.316, 5.738], [-17.308, 1.32, 5.719], [-13.444, 1.329, 5.738], [-9.556, 1.375, 5.762], [-5.788, 1.387, 5.817], [0.0, -0.002, 5.742], [-15.383, -0.014, 5.74], [-11.497, 0.023, 5.758], [-7.674, -0.022, 5.823], [-3.888, -0.02, 5.885], [-1.962, 2.77, 7.552], [-15.398, 3.978, 7.581], [-9.526, 2.791, 7.638], [-13.425, 2.738, 7.602], [-19.222, 4.02, 7.609], [-11.481, 4.043, 7.626], [-5.841, 2.744, 7.767], [-17.327, 2.623, 7.649], [-3.881, 4.056, 7.9], [-7.667, 4.272, 7.919], [-13.432, 1.278, 9.404], [-1.745, 1.542, 9.487], [-15.338, 5.352, 9.446], [-9.672, 1.407, 9.514], [-0.114, 5.369, 9.493], [-17.334, 1.225, 9.56], [-11.528, 5.344, 9.554], [-5.752, 1.752, 9.934], [-7.601, 0.233, 9.959], [-3.83, 4.095, 10.428], [-6.275, 3.972, 10.888], [-3.617, 1.73, 11.054], [-10.834, 2.678, 11.163], [-16.015, 2.082, 11.266], [-14.447, 4.027, 11.213], [-1.647, 4.93, 11.329], [-1.146, 2.646, 11.431], [-8.498, 2.498, 11.54], [-12.901, 1.522, 11.669], [-12.101, 4.543, 11.727], [-17.598, 4.373, 11.948], [-7.856, 0.423, 12.536], [-4.094, 4.912, 12.768], [-9.662, 4.201, 12.899], [-2.31, 1.129, 13.071], [-19.186, 1.495, 13.176], [-14.446, 5.5, 13.194], [-4.494, 2.558, 13.229], [-6.66, 3.898, 13.218], [-14.251, 2.753, 13.298], [-16.425, 1.479, 13.488], [-6.287, 1.295, 14.185], [-11.209, 1.216, 14.221], [-1.347, 3.977, 14.582], [-17.624, 0.096, 14.999], [-17.536, 2.839, 15.005], [-15.526, 4.197, 14.938], [-3.307, 1.518, 15.117], [-10.299, 3.849, 15.146], [-13.046, 4.117, 15.245], [-7.908, 2.69, 15.32], [-7.917, 5.017, 15.478], [-5.043, 4.197, 16.239], [-14.659, 1.454, 16.495], [-9.453, 1.448, 16.698], [-19.036, 4.146, 16.979], [-11.743, 2.732, 17.199], [-2.078, 0.09, 17.189], [-16.42, 4.21, 17.171], [-6.857, 1.515, 17.121], [-11.627, 0.007, 17.135], [-2.067, 2.767, 17.253], [-13.869, 4.18, 17.787], [-4.301, 1.444, 17.598], [-18.472, 1.418, 18.263], [-8.862, 4.144, 18.351], [-13.229, 1.384, 19.021], [-3.632, 4.187, 18.967], [-15.488, 2.775, 19.368], [-5.868, 0.087, 19.286], [-1.08, 4.187, 19.41], [-10.63, 1.406, 19.26], [-15.519, 0.072, 19.411], [-5.856, 2.821, 19.286], [-17.726, 4.12, 19.73], [-8.069, 1.428, 19.625], [-2.945, 1.472, 20.438], [-12.497, 4.086, 20.434], [-17.047, 1.455, 21.103], [-7.354, 4.104, 21.082], [-19.288, 2.774, 21.529], [-9.574, 0.016, 21.407], [-4.803, 4.268, 21.416], [-14.453, 1.428, 21.502], [-19.224, 0.048, 21.548], [-9.589, 2.723, 21.405], [-2.27, 4.189, 21.952], [-11.858, 1.355, 21.742], [-6.672, 1.353, 22.353], [-16.241, 4.141, 22.415]]}}], "notes_on_the_results": {"notes": ["in its cell the two crystals have mixed, so the interface isn't abrupt: the barrier there is that of the mixed layer found, and not of the contact's own crystal and face, and the interface energy includes the heat of that reaction, as far as this thin cell and short search let it go", "the search could add or remove atoms at the chemical potentials given, as if from a reservoir, and the interface energy includes what that gained; had the two crystals been their only source, with pure elements left over, the same cells would give −0.84 J/m², or less if those elements reacted in turn"]}, "run_times": ["structure search with the learned potential PET-MAD, 2 runs (213 to 217 atoms): 963 to 1,167 s each on 16 vCPUs (AMD EPYC).", "r²SCAN relaxation in our DFT code (213 atoms): 996 s on 16 vCPUs (AMD EPYC).", "r²SCAN single point in our DFT code (213 atoms): 350 s on 60 vCPUs (AMD EPYC)."]}